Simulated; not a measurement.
{"series": "Cu adatoms on metals' close-packed faces", "what_changes": "the substrate's metal", "about": "These values are gathered from the members' own records, and the series may have further members that aren't given here. A pair of members is compared in the methods that have both. The methods disagree on it if two put it in opposite orders, each by more than any stated margin, and it's otherwise too close to tell if one is within that margin. Signs are counted likewise. A percentage is null where the mean size is within the margin. Agreement between methods doesn't show that they're right.", "quantities": [{"quantity": "barrier for hopping, in the easiest direction, in eV", "methods_and_checks": ["Plane-wave PAW in the DFT code. Sites and paths were searched on a learned potential that was corrected to each member's first method, and were converged in every semilocal one, while any hybrid's values are single points. A barrier for hopping is the highest saddle on the lowest route that was found from the adatom's lowest site to a copy of it, less that site's energy. On flat faces, mostly of metals, r²SCAN+rVV10's barriers have a median error of 26% against 87 measurements, which misses our mark of 20%."], "members": [{"member": "Mg(0001)", "note": "Its own record lists a doubt, and the adatom is only metastable on the surface. A rearranged structure has an adsorption energy of -3.47 eV in r²SCAN+rVV10.", "r²SCAN+rVV10": 0.017, "PBEsol": 0.01, "RPBE": 0.028}, {"member": "Al(111)", "r²SCAN+rVV10": 0.037, "PBEsol": 0.025, "RPBE": 0.043}, {"member": "Ti(0001)", "note": "Its own record lists a doubt.", "PBEsol": 0.029, "r²SCAN+rVV10": 0.023, "RPBE": 0.028}, {"member": "Co(0001)", "RPBE": 0.06, "r²SCAN+rVV10": 0.064}, {"member": "fcc Co(111)", "RPBE": 0.063, "r²SCAN+rVV10": 0.058}, {"member": "Ni(111)", "RPBE": 0.065, "r²SCAN+rVV10": 0.085}, {"member": "Cu(111)", "r²SCAN+rVV10": 0.058, "PBEsol": 0.059, "RPBE": 0.052}, {"member": "Zn(0001)", "note": "Its own record lists a doubt.", "r²SCAN+rVV10": 0.024, "PBEsol": 0.032, "RPBE": 0.059}, {"member": "Zr(0001)", "note": "Its own record lists a doubt.", "PBEsol": 0.049, "r²SCAN+rVV10": 0.058, "RPBE": 0.065}, {"member": "Ru(0001)", "note": "Its own record lists a doubt.", "r²SCAN+rVV10": 0.125, "PBEsol": 0.128, "RPBE": 0.101}, {"member": "Rh(111)", "note": "Its own record lists a doubt.", "PBEsol": 0.121, "r²SCAN+rVV10": 0.12, "RPBE": 0.101}, {"member": "Pd(111)", "note": "Its own record lists a doubt.", "PBEsol": 0.13, "r²SCAN+rVV10": 0.127, "RPBE": 0.107}, {"member": "Ag(111)", "r²SCAN+rVV10": 0.082, "PBEsol": 0.088, "RPBE": 0.072}, {"member": "Hf(0001)", "note": "Its own record lists a doubt.", "PBEsol": 0.118, "r²SCAN+rVV10": 0.11, "RPBE": 0.12}, {"member": "Re(0001)", "r²SCAN+rVV10": 0.194, "PBEsol": 0.201, "RPBE": 0.165}, {"member": "Os(0001)", "r²SCAN+rVV10": 0.166, "PBEsol": 0.166, "RPBE": 0.133}, {"member": "Ir(111)", "r²SCAN+rVV10": 0.164, "PBEsol": 0.16, "RPBE": 0.135}, {"member": "Pt(111)", "note": "Its own record lists a doubt.", "r²SCAN+rVV10": 0.197, "PBEsol": 0.194, "RPBE": 0.165}, {"member": "Au(111)", "r²SCAN+rVV10": 0.123, "PBEsol": 0.136, "RPBE": 0.102}], "agreement": {"margin": 0.02, "RPBE against r²SCAN+rVV10": {"on_each_member's_sign": {"agree": 18, "disagree": 0, "too_close_to_tell": 1}, "on_each_pair's_order": {"agree": 127, "disagree": 0, "too_close_to_tell": 44}, "mean_difference": -0.00884, "mean_absolute_difference_as_percent_of_the_mean_size": 17.8, "mean_absolute_difference_in_changes_between_members_as_percent_of_their_mean_size": 32.0}, "PBEsol against r²SCAN+rVV10": {"on_each_member's_sign": {"agree": 15, "disagree": 0, "too_close_to_tell": 1}, "on_each_pair's_order": {"agree": 99, "disagree": 0, "too_close_to_tell": 21}, "mean_difference": 0.00131, "mean_absolute_difference_as_percent_of_the_mean_size": 5.6, "mean_absolute_difference_in_changes_between_members_as_percent_of_their_mean_size": 11.2}}}, {"quantity": "adsorption energy, in eV", "methods_and_checks": ["Plane-wave PAW in the DFT code. Sites and paths were searched on a learned potential that was corrected to each member's first method, and were converged in every semilocal one, while any hybrid's values are single points. An adsorption energy is from the clean slab and the free atom, and is negative where the atom binds. Against 26 measured adsorption energies of metal atoms, nearly all on metals, r²SCAN+rVV10's median error is 26% (0.53 eV; always guessing the measured median gives 15%), and it binds too strongly in 21. That misses our mark of 10%."], "members": [{"member": "Mg(0001)", "note": "Its own record lists a doubt, and the adatom is only metastable on the surface. A rearranged structure has an adsorption energy of -3.47 eV in r²SCAN+rVV10.", "r²SCAN+rVV10": -2.733, "PBEsol": -2.779, "RPBE": -2.206}, {"member": "Al(111)", "r²SCAN+rVV10": -3.078, "PBEsol": -3.156, "RPBE": -2.446}, {"member": "Ti(0001)", "note": "Its own record lists a doubt.", "PBEsol": -3.883, "r²SCAN+rVV10": -3.616, "RPBE": -3.044}, {"member": "Co(0001)", "RPBE": -2.517, "r²SCAN+rVV10": -3.377}, {"member": "fcc Co(111)", "RPBE": -2.553, "r²SCAN+rVV10": -3.438}, {"member": "Ni(111)", "RPBE": -2.529, "r²SCAN+rVV10": -3.356}, {"member": "Cu(111)", "r²SCAN+rVV10": -3.188, "PBEsol": -3.116, "RPBE": -2.338}, {"member": "Zn(0001)", "note": "Its own record lists a doubt.", "r²SCAN+rVV10": -2.235, "PBEsol": -2.3, "RPBE": -1.655}, {"member": "Zr(0001)", "note": "Its own record lists a doubt.", "PBEsol": -3.83, "r²SCAN+rVV10": -3.754, "RPBE": -3.085}, {"member": "Ru(0001)", "note": "Its own record lists a doubt.", "r²SCAN+rVV10": -3.644, "PBEsol": -3.622, "RPBE": -2.788}, {"member": "Rh(111)", "note": "Its own record lists a doubt.", "PBEsol": -3.428, "r²SCAN+rVV10": -3.449, "RPBE": -2.582}, {"member": "Pd(111)", "note": "Its own record lists a doubt.", "PBEsol": -3.313, "r²SCAN+rVV10": -3.349, "RPBE": -2.462}, {"member": "Ag(111)", "r²SCAN+rVV10": -2.754, "PBEsol": -2.755, "RPBE": -1.947}, {"member": "Hf(0001)", "note": "Its own record lists a doubt.", "PBEsol": -3.954, "r²SCAN+rVV10": -3.965, "RPBE": -3.209}, {"member": "Re(0001)", "r²SCAN+rVV10": -3.758, "PBEsol": -3.707, "RPBE": -2.898}, {"member": "Os(0001)", "r²SCAN+rVV10": -3.859, "PBEsol": -3.816, "RPBE": -2.98}, {"member": "Ir(111)", "r²SCAN+rVV10": -3.656, "PBEsol": -3.586, "RPBE": -2.747}, {"member": "Pt(111)", "note": "Its own record lists a doubt.", "r²SCAN+rVV10": -3.73, "PBEsol": -3.6, "RPBE": -2.788}, {"member": "Au(111)", "r²SCAN+rVV10": -3.052, "PBEsol": -3.033, "RPBE": -2.183}], "agreement": {"margin": 0.02, "all methods": {"on_each_member's_sign": {"agree": 19, "disagree": 0}, "on_each_pair's_order": {"agree": 153, "disagree": 11, "too_close_to_tell": 7}}, "RPBE against r²SCAN+rVV10": {"on_each_member's_sign": {"agree": 19, "disagree": 0}, "on_each_pair's_order": {"agree": 155, "disagree": 9, "too_close_to_tell": 7}, "mean_difference": 0.791, "mean_absolute_difference_as_percent_of_the_mean_size": 23.5, "mean_absolute_difference_in_changes_between_members_as_percent_of_their_mean_size": 27.9}, "PBEsol against r²SCAN+rVV10": {"on_each_member's_sign": {"agree": 16, "disagree": 0}, "on_each_pair's_order": {"agree": 107, "disagree": 9, "too_close_to_tell": 4}, "mean_difference": -0.00362, "mean_absolute_difference_as_percent_of_the_mean_size": 1.9, "mean_absolute_difference_in_changes_between_members_as_percent_of_their_mean_size": 17.3}}}, {"quantity": "barrier for exchange with a surface atom, in eV", "methods_and_checks": ["Plane-wave PAW in the DFT code. Sites and paths were searched on a learned potential that was corrected to each member's first method, and were converged in every semilocal one, while any hybrid's values are single points. In an exchange the adatom takes a surface atom's place, and that atom becomes the adatom. On flat faces, mostly of metals, r²SCAN+rVV10's barriers have a median error of 26% against 87 measurements, which misses our mark of 20%."], "members": [{"member": "Al(111)", "r²SCAN+rVV10": 0.555, "PBEsol": 0.469, "RPBE": 0.468}, {"member": "Zn(0001)", "note": "Its own record lists a doubt.", "r²SCAN+rVV10": 0.456, "PBEsol": 0.429, "RPBE": 0.323}], "agreement": {"margin": 0.02, "all methods": {"on_each_member's_sign": {"agree": 2, "disagree": 0}, "on_each_pair's_order": {"agree": 1, "disagree": 0}}, "PBEsol against r²SCAN+rVV10": {"on_each_member's_sign": {"agree": 2, "disagree": 0}, "on_each_pair's_order": {"agree": 1, "disagree": 0}, "mean_difference": -0.0565, "mean_absolute_difference_as_percent_of_the_mean_size": 11.2, "mean_absolute_difference_in_changes_between_members_as_percent_of_their_mean_size": 59.6}, "RPBE against r²SCAN+rVV10": {"on_each_member's_sign": {"agree": 2, "disagree": 0}, "on_each_pair's_order": {"agree": 1, "disagree": 0}, "mean_difference": -0.11, "mean_absolute_difference_as_percent_of_the_mean_size": 21.8, "mean_absolute_difference_in_changes_between_members_as_percent_of_their_mean_size": 46.5}}}]}